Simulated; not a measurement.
{"formula": "CaY2Ga2", "space_group": "P4/mbm", "property": "magnetic ground state among collinear orders", "method": {"name": "r²SCAN", "program": "dft", "known_error": "On metals with no moment on V to Ni or in an f shell in our tests, it told rightly whether a magnet has a net moment or is an antiferromagnet in 4 of 7, gave moments to 7 of 18 that have no magnetic order, and made weak magnets' moments several times too large. Its competing phases and elements may have used any of our builds. Put on one zero, their energies agreed within 0.13 meV per atom in nine of ten, but about one magnetic run in fifty ended in another state."}, "notes": ["The moments are spins alone, and a site's is that within a sphere whose radius is about 0.4 of its atom's shortest bond.", "The polarisation is averaged over about 0.1 eV."], "caution": "Some of these results are doubtful; see the notes after them.", "structure": {"cell": {"a": 7.927, "c": 4.108}, "sites": [["Ca", "2a", 0, 0, 0], ["Y", "4h", 0.1741, 0.6741, 0.5], ["Ga", "4g", 0.3814, 0.8814, 0]], "relaxed_in": "r²SCAN", "starting_structure": "a calculated one from the Alexandria database"}, "values": {"magnetic_order": "ferromagnetic", "kind_of_order_is_decided_in_this_method": false, "net_moment_μB_per_formula_unit": 0.87, "magnetisation_T": 0.078, "site_moments_μB": {"Ca": 0.09, "Y": 0.11}, "spin_polarisation_at_fermi_level_percent": 6, "list_of_orders": [{"order": "parallel spins", "energy_meV_per_magnetic_atom": 0}, {"order": "no moments", "energy_meV_per_magnetic_atom": 24}]}, "ground_state": {"method": "r²SCAN", "program": "dft", "energy_above_hull_meV_per_atom": 53}, "notes_on_the_results": {"notes": ["A rougher run with slight opposed spins ended close enough in energy to parallel spins that those may not be the lowest, so the kind of order isn't decided.", "By their coarse meshes of k-points, the list's energies can be several meV off.", "DFT often gives a metal weak moments that the real one lacks, so this one's may not be real.", "This is the lowest state found from seven collinear starts. The list's distances and energies, per Y, are from rougher runs with fewer k-points, on the structure relaxed from parallel spins. With the two compared states relaxed and with the full k-points, the best other state lies 21 meV per Y higher. Most of the moment lies outside the spheres of the atoms that count as magnetic, so these energies aren't couplings between those atoms' spins. One rougher run, whose opposed spins are slight within the atomic spheres, ended 6.9 meV per Y above parallel spins, and isn't counted among the other states. So parallel spins may lead by less or not at all."]}}